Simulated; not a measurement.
{"formula": "NiS", "space_group": "P6_3/mmc", "property": "relaxed structure and ground state", "method": {"name": "LDA", "program": "dft", "in_general": "The crystal is relaxed with density functional theory in a plane-wave PAW code, using LDA, the local density approximation, with spin. DFT starts from a learned potential's guess (PET-MAD or PET-OMat) where that lies near the starting structure, and from the starting structure too where the guess goes far. A few collinear magnetic orders are tried wherever a moment survives, and the relaxation keeps the starting symmetry unless such an order lowers it. All this is at 0 K, for perfectly ordered crystals, without zero-point energy, spin–orbit coupling, a Hubbard U or long-range dispersion forces.", "caveats": ["Its PAW files were made for PBE, and in tests two programs' LDA formation energies typically differed by 0.01 eV per atom, and by 0.02 in oxides."]}, "structure": {"cell": {"a": 3.381, "c": 5.006}, "sites": [["Ni", "2a", 0, 0, 0], ["S", "2c", "1/3", "2/3", 0.25]], "relaxed_in": "LDA", "starting_structure": "a measured one from the Crystallography Open Database", "before_relaxation": {"space_group": "P6_3/mmc", "cell": {"a": 3.439, "c": 5.351}, "sites": [["Ni", "2a", 0, 0, 0], ["S", "2c", "1/3", "2/3", 0.25]]}}, "values": {"volume_Å3_per_atom": 12.39, "density_g_per_cm3": 6.08, "formation_energy_eV_per_atom": -0.427, "band_gap_eV": 0.0, "magnetic_order": "none"}, "measured": ["Measured at 300 K: a = 3.439 Å and c = 5.351 Å (Trahan et al., Physical Review B, 1970; COD 9009240). The relaxed volume is 9.6% smaller."], "notes_on_the_results": {"notes": ["Relaxed NiS: space group P6_3/mmc, 4 atoms in the primitive cell, 12.39 Å³ per atom, 6.08 g/cm³", "Neighbours: Ni has 6 S at 2.32 Å and 2 Ni at 2.50 Å [NiS₆ octahedron, angles 86 to 94°]. S has 6 Ni at 2.32 Å.", "Formation energy: −0.427 eV per atom, from ferromagnetic fcc Ni (space group Fm-3m) and orthorhombic S₈ (space group Fddd).", "Magnetism: no moments. No lower state came from starting with parallel or opposed spins.", "Band gap (LDA): none, so it is a metal. The density of states at the Fermi level, averaged over about 0.1 eV, is 0.60 per eV per atom."]}, "run_times": {"this_calculation": ["LDA single point, 13 runs: from 3 s (4 atoms, 245 k-points, spin-polarised) to 14 s (8 atoms, 576 k-points, spin-polarised, light settings) on 4 vCPUs (AMD EPYC), summing to 76 s.", "LDA relaxation, 2 runs (4 atoms): 7 s (968 k-points, 6 steps) and 19 s (5,200 k-points, 5 steps) on 4 vCPUs (AMD EPYC).", "LDA single point with band energies (4 atoms, 1,152 k-points, bands at 304 k-points): 5 s on 4 vCPUs (AMD EPYC).", "Together these used 7.1 vCPU-minutes."]}}